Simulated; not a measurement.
{"formula": "Ga2AlSb3", "space_group": "I-4m2", "property": "point defect", "of": {"defect": "interstitial Ga"}, "method": {"name": "r²SCAN+rVV10 supercell at one k-point, searched from several starting structures in PBEsol, corrected for its size, and set against HSE06's band edges", "program": "VASP 6.6.1, with our DFT code for the band edges and the permittivity, and pydefect 0.10.1 for the correction", "known_error": "This sort of defect wasn't checked systematically, but donors' levels deeper than 0.1 eV were 0.4 eV from measured ones on average, and anion vacancies' 0.6 eV; formation energies were 0.5 eV off for Schottky and Frenkel pairs, nearly all in halides, and a like calculation of neutral oxygen vacancies was 0.8 eV off."}, "notes": ["Charges from +3 to −1 were calculated, in a supercell of 54 atoms whose images lie 13.0 Å apart. There, at one mean-value k-point, away from Γ, VASP relaxed eleven defect structures with PBEsol, and then, with r²SCAN+rVV10, the best at each charge that the defect held. A relaxation stops, often at its first step in the second functional, once it is predicted to gain under 4 meV more in the first or 8 meV in the second, and that gain is counted. One that runs out of steps may have up to 50 meV left. The size correction (after Kumagai and Oba) uses a static permittivity of 14.3 to 14.4 by axis.", "Each charge's spin was chosen at a k-point that splits degenerate levels, and in PBEsol unless another came close there, so a higher one may be the true one. Only its likeliest places were calculated, so a lower one may have been missed. Only the nearest neighbours are listed, so longer bonds may be left out.", "The remaining notes are on the crystal's structure and ground state.", "Without spin–orbit coupling, a narrow gap in r²SCAN+rVV10 of a compound of Sb, Te, Hg or Tl can be too wide as well as too narrow.", "With spin–orbit coupling a gap in r²SCAN+rVV10 is usually too narrow, so it needn't be nearer the real one than the gap without."], "caution": "Some of these results are doubtful; see the notes after them.", "values": {"host_band_gap_eV": 1.18, "stable_charges": null, "transition_levels": [{"charges": "+1/0", "above_valence_band_eV": null, "below_conduction_band_eV": null}], "formation_energy_with_fermi_level_at_valence_band_top_eV": {"+1": null, "0": 2.41}, "formation_energy_with_fermi_level_in_mid_gap_eV": null, "growth_for_these_energies": {"favours_the_defect": "most", "chemical_potentials_from_elements_at_0_K_eV": {"Ga": 0.0}, "in_equilibrium_with": ["elemental Ga"]}, "opposite_growth": {"chemical_potentials_from_elements_at_0_K_eV": {"Ga": -0.41}, "in_equilibrium_with": ["elemental Sb", "solid GaSb from the Materials Project"], "adds_to_formation_energy_eV": 0.41}, "unpaired_electrons": {"+1": 0, "0": 1}}, "structure": {"cell": {"a": 4.329, "c": 18.37}, "sites": [["Ga", "4e", 0, 0, 0.3328], ["Al", "2a", 0, 0, 0], ["Sb", "2c", 0, 0.5, 0.25], ["Sb", "4f", 0, 0.5, 0.584]], "relaxed_in": "r²SCAN+rVV10", "starting_structure": "a guess, made by putting other elements into another crystal's structure, and relaxing or resizing it with learned potentials"}, "ground_state": {"method": "r²SCAN+rVV10", "program": "our DFT code", "energy_above_hull_meV_per_atom": 3, "magnetic_order": "none"}, "notes_on_the_results": {"notes": ["Aligned by the mean electrostatic potential, HSE06's valence-band top lies 0.16 eV below r²SCAN+rVV10's, and its conduction-band bottom 0.19 eV above r²SCAN+rVV10's, whose gap is 0.83 eV with the supercell's settings. These values leave out spin–orbit coupling, which narrows the ground state's gap by 0.21 eV. Unless it is said below, a deep level stays put while those edges move, so its depth changes by that edge's shift.", "No negative state was found to be stable in the gap (though the crossing (0/−1) lies only 0.32 eV inside the conduction band).", "At a charge of +1, it has 4 Sb at 2.76 to 2.82 Å, 4 Al at 3.02 to 3.14 Å and 2 Ga at 3.12 Å. At a charge of 0, with one unpaired electron, it has 4 Ga at 2.68 to 2.76 Å and 6 Sb at 3.10 to 3.14 Å.", "These energies put the crystal 3 meV per atom above its competing phases of other formulas, which is within the functional's error, so it is taken as level with them, which narrows the chemical potentials' range or fixes them.", "The following capture's numbers are only for information, and aren't settled, since the energy of one of its two charges isn't. At a charge of 0 the defect can capture a hole from the valence-band top, which frees 0.95 eV. Its luminescence isn't settled, since with the atoms held the charge of +1 came out below its relaxed state, so these numbers are only for information. The relaxation is −0.25 eV within the cell, and −0.23 eV with the correction for its size, which would put the emission's peak at 1.18 eV.", "At a charge of +1 the search missed a lower structure, that of the next charge, so its energy and levels aren't settled. That charge may be the lowest in mid-gap, so the energy there isn't settled.", "These numbers aren't settled, and are only for information. The charges that came out stable are +1 and 0. With the Fermi level at the valence-band top, the formation energy came out at 1.45 eV at a charge of +1 and 3.90 eV at −1. Counted from the valence-band top, the runs put the level (+1/0) at 0.95 eV. In mid-gap the formation energy came out at 2.04 eV."]}, "run_times": {"this_property": ["Our DFT code, r²SCAN single point, 2 runs (6 atoms): 6 s (64 k-points) and 9 s (243 k-points) on 4 vCPUs (AMD EPYC).", "Our DFT code, r²SCAN single point with band energies, 3 runs (6 atoms, 147 k-points): from 7 s (bands at 4 k-points) to 14 s (bands at 92 k-points) on 4 vCPUs (AMD EPYC), summing to 29 s.", "Our DFT code, HSE06 single point with band energies (6 atoms, 147 k-points, bands at 3 k-points): 72 s on 16 vCPUs (AMD EPYC).", "Our DFT code, r²SCAN DFPT Γ-point phonons, permittivity and Born charges with their ground state (6 atoms, 147 k-points, 1,176-point k-mesh for the density and further k-points of its own for the field's response): 53 s on 16 vCPUs (AMD EPYC).", "pydefect, finite-size charge corrections, 14 runs: 2 s each on 4 vCPUs (Intel Xeon), summing to 28 s.", "Its runs, timed or not, include those on the perfect crystal, and any on an element, but not those behind its hull of competing phases."]}}